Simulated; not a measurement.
{"formula": "C3H4BN2Cl3", "space_group": "P-1", "property": "point defect", "of": {"defect": "O on Cl's site", "site": ["Cl", "2i", 0.2551, 0.251, 0.9363]}, "method": {"name": "HSE06 supercell at one k-point, with the atoms held where r²SCAN+rVV10 left them after a search in PBEsol, and corrected for its size", "program": "VASP 6.6.1, with our DFT code for the band gap and the permittivities, and pydefect 0.10.1 for the correction"}, "notes": ["Charges from +1 to −1 were calculated, in a supercell of 78 atoms whose images lie 10.6 Å apart. There, at one mean-value k-point, away from Γ, VASP relaxed 13 defect structures with PBEsol, and then, with r²SCAN+rVV10, the best at each charge that the defect held. A relaxation stops, often at its first step in the second functional, once it is predicted to gain under 4 meV more in the first or 8 meV in the second, and that gain is counted. One that runs out of steps may have up to 50 meV left. The size correction (after Kumagai and Oba) uses a static permittivity of 3.2 to 4.1 by axis. Of two sites it is on the one that is lowest at a charge of −1, by 0.63 eV in PBEsol. Its other charges were started only there, and on another site its levels may differ.", "The remaining notes are on the crystal's structure and ground state.", "In a crystal of molecules, the gap in r²SCAN+rVV10 was typically 35 to 45% narrower than by G₀W₀ in our tests."], "caution": "Some of these results are doubtful; see the notes after them.", "structure": {"cell": {"a": 5.986, "b": 7.166, "c": 8.467, "alpha": 84.48, "beta": 80.77, "gamma": 71.25}, "sites": [["C", "2i", 0.0252, 0.1388, 0.3188], ["C", "2i", 0.0538, 0.6624, 0.6693], ["C", "2i", 0.3006, 0.74, 0.7969], ["H", "2i", 0.0198, 0.4324, 0.382], ["H", "2i", 0.1263, 0.0414, 0.7898], ["H", "2i", 0.1768, 0.0269, 0.3588], ["H", "2i", 0.4476, 0.7313, 0.8589], ["B", "2i", 0.402, 0.3688, 0.7608], ["N", "2i", 0.1318, 0.9051, 0.7619], ["N", "2i", 0.2573, 0.5884, 0.7419], ["Cl", "2i", 0.2551, 0.251, 0.9363], ["Cl", "2i", 0.2942, 0.6513, 0.2042], ["Cl", "2i", 0.4097, 0.2437, 0.5769]], "relaxed_in": "r²SCAN+rVV10", "starting_structure": "a measured one from the Crystallography Open Database"}, "values": {"host_band_gap_eV": 5.69, "stable_charges": [1, 0, -1], "transition_levels": [{"charges": "+1/0", "above_valence_band_eV": 0.8, "below_conduction_band_eV": 4.89}, {"charges": "0/-1", "above_valence_band_eV": 1.37, "below_conduction_band_eV": 4.32}]}, "ground_state": {"method": "r²SCAN+rVV10", "program": "our DFT code", "energy_above_hull_meV_per_atom": 143, "magnetic_order": "none"}, "notes_on_the_results": {"notes": ["VASP then ran HSE06 on three of the defect's structures and on the perfect cell, with the atoms held. Those are the states that were stable in r²SCAN or might become so, and the hybrid hasn't tested any other charge. The valence-band top is the perfect cell's highest level, moved by r²SCAN's step from its k-point to the true top, and the gap of 5.7 eV is HSE06's by our DFT code.", "As the Fermi level rises through the gap, the defect's charge goes from +1 to 0, then −1. (+1/0) lies 0.80 eV above the valence-band top and 4.89 eV below the conduction-band bottom. (0/−1) lies 1.37 eV above the valence-band top and 4.32 eV below the conduction-band bottom.", "Counting from the valence-band top, the study from r²SCAN+rVV10's energies, in the same gap, has (+1/0) at 0.70 eV; (0/−1) at 1.33 eV.", "At a charge of −1, it has 1 H at 1.01 Å and 1 B at 1.37 Å, where Cl had 1 B at 1.87 Å, and lies 0.7 Å off the site, and one H atom has moved 1.0 Å towards the defect's site. At a charge of 0, with one unpaired electron and 77% of the atoms' spin on one O, it has 1 B at 1.39 Å, where Cl had 1 B at 1.87 Å, and lies 0.7 Å off the site. At a charge of +1, it has 1 B at 1.34 Å, where Cl had 1 B at 1.87 Å, and lies 2.5 Å off the site, and one Cl atom has moved 1.2 Å off its site.", "It didn't settle on every site, so a lower one may have been missed.", "At a charge of +1 it has moved so far that it is really an interstitial beside a vacancy. Only the nearest neighbours are listed, so longer bonds may be left out.", "HSE06 often makes so wide a gap too narrow, by a few tenths of an eV or, in the widest, by over 2 eV, so levels may lie further from one edge or both than is given, and one just inside the true gap may be missed."], "on_the_method": {"known_error": "Only two deep acceptors' levels were checked, which were 0.06 and 0.13 eV deeper than measured."}}, "run_times": {"this_property": ["Our DFT code, r²SCAN single point (26 atoms, 32 k-points): 13 s on 4 vCPUs (AMD EPYC).", "Our DFT code, r²SCAN single point (26 atoms, 140 k-points): 17 s on 16 vCPUs (AMD EPYC).", "Our DFT code, r²SCAN single point with band energies, 4 runs (26 atoms): from 7 s (32 k-points, bands at 31 k-points) to 13 s (32 k-points, bands at 131 k-points) on 16 vCPUs, summing to 38 s.", "Our DFT code, HSE06 single point with band energies (26 atoms, 18 k-points, bands at 2 k-points): 1.8 min on 16 vCPUs (Intel Xeon).", "Our DFT code, r²SCAN DFPT Γ-point phonons, permittivity and Born charges with their ground state (26 atoms, 32 k-points, further k-points of its own for the field's response): 63 s on 16 vCPUs (Intel Xeon).", "pydefect, finite-size charge corrections, 14 runs: 1 to 3 s each on 4 vCPUs (AMD EPYC), summing to 28 s.", "Its runs, timed or not, include those on the perfect crystal, and the semilocal search for the defect's structures."]}}